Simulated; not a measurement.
{"material": "amorphous Si₉₁B₉ oxynitride with 85% N", "family": "silicate glasses and oxynitrides", "design": {"base": "Si", "second": "B", "second_percent": 9, "third": null, "third_percent": 0, "fourth": null, "fourth_percent": 0, "nitrogen": 85}, "nominal_atomic_percent": {"B": 3.79, "N": 49.16, "O": 8.68, "Si": 38.37}, "method": "One cell of this glass, which learned potentials quenched from the melt and DFT then relaxed. One cell's values scatter about the glass's. Springs kept the hot anions from pairing. So fast a quench leaves more disorder than a real glass has, and the composition may really crystallise or unmix. VASP then calculated the cells in r²SCAN+rVV10 at one k-point, without spin. A cell counts as relaxed if no force is over 0.15 eV/Å. A learned potential proposes how the ions follow a strain or a field, and directions in which it slides are pinned. That can leave one cell's modulus a fifth too high. The moduli are Voigt's averages, an upper bound. Neighbours are counted within 1.32 times the cation's usual distance to its three nearest anions, and their means are over the cations. The mean bond length averages each kind of bond's median. The formation energy is from the elements' crystals and molecules, whose runs had their own cutoff and k-meshes, with no correction. The electrons' responses are plain r²SCAN's. The spectrum is of independent electrons on a finer mesh, with the empty bands raised by HSE06's shift. Tauc's line is fitted where α is 30,000 to 200,000 per cm, and no gap is given where it ends well below the cells' lowest transitions. The index is at 633 nm, from ε∞ in a finite field, with that spectrum's dispersion.", "check_against_measurements": {"summary": "Against measurements on dense films and bulk glasses of oxides and oxynitrides, this method's mean error, and its root-mean-square error in a change, were: density 1% low and 5% (45 cases); Young's modulus 18% low and 21% (29 cases); index 1% high and 3% (34 cases); dielectric constant κ 3% low and 37% (76 cases); Tauc gap 13% low and 23% (31 cases, and 1 with no value). Over amorphous materials of all sorts, they were 1% high and 2% for 50 bond lengths, and 1% high and 13% for 53 coordination numbers. No formation energy or thermal conductivity was compared.", "properties": {"density": {"bar": "met", "least_change_taken_as_resolved": "12%"}, "Young's modulus": {"bar": "missed, with an error in a change of 21% (23% among films), against a bar of 11% and 64% for predicting no change", "least_change_taken_as_resolved": "26%"}, "refractive index": {"bar": "missed, with an error in a change of 4.1% among films, against a bar of 3.5% and 19% for predicting no change", "least_change_taken_as_resolved": "7%"}, "dielectric constant κ": {"bar": "missed, with an error in a change of 37% (45% among films), against a bar of 15% and 90% for predicting no change", "least_change_taken_as_resolved": "45%"}, "Tauc gap": {"bar": "missed, with an error in a change of 23%, against a bar of 9% and 39% for predicting no change", "least_change_taken_as_resolved": "26%"}, "mean bond length": {"bar": "missed, with an error in a change of 2.7% among films, against a bar of 2% and 22% for predicting no change", "least_change_taken_as_resolved": "4%"}, "mean coordination number": {"bar": "missed, with an error in a change of 13% (15% among films), against a bar of 10% and 69% for predicting no change", "least_change_taken_as_resolved": "17%"}}}, "caution": "Some of these results are doubtful; see the notes after them.", "atoms_in_the_cell": {"B": 4, "N": 48, "O": 8, "Si": 37}, "density_g_per_cm3": 2.91, "youngs_modulus_gpa": 218.231, "mean_coordination": 3.902, "mean_bond_length_angstrom": 1.714, "formation_energy_ev_per_atom": -1.235, "static_dielectric_constant": 7.747, "refractive_index": 1.967, "tauc_gap_ev": 4.754, "bulk_modulus_gpa": 138.531, "shear_modulus_gpa": 88.178, "electronic_dielectric_constant": 3.765, "hse06_gap_between_levels_at_gamma_ev": 4.146, "failures": [], "structure_from_the_learned_potential": {"cubic_cell_side_angstrom": 10.244, "positions_angstrom": {"B": [[3.533, 7.288, 5.771], [7.857, 2.144, 5.545], [3.323, 6.988, 0.482], [1.758, 9.16, 2.472]], "N": [[3.498, 6.481, 1.798], [9.514, 10.1, 0.512], [4.375, 0.796, 4.667], [7.442, 4.017, 1.504], [5.984, 7.422, 7.875], [3.021, 1.075, 6.882], [2.243, 6.651, 9.794], [10.055, 3.747, 2.958], [5.095, 10.202, 8.682], [2.046, 9.729, 3.611], [0.888, 9.696, 6.166], [2.194, 4.2, 0.461], [4.296, 3.369, 5.363], [6.833, 0.446, 3.853], [6.551, 2.005, 6.363], [1.003, 1.927, 9.443], [3.384, 1.893, 9.572], [9.773, 5.212, 0.274], [3.082, 6.719, 7.097], [8.874, 8.338, 6.923], [8.92, 1.166, 5.439], [9.83, 7.762, 9.4], [2.083, 4.649, 5.764], [4.355, 7.609, 9.891], [3.506, 8.722, 5.703], [6.356, 4.459, 7.02], [6.503, 9.53, 6.282], [1.443, 1.85, 1.802], [9.764, 4.263, 5.801], [1.492, 8.594, 1.31], [8.621, 3.186, 8.186], [1.706, 2.3, 4.669], [0.749, 5.113, 8.081], [6.159, 2.54, 9.405], [2.823, 4.119, 3.083], [5.037, 4.371, 1.139], [8.89, 8.794, 4.509], [3.827, 6.49, 4.567], [6.13, 6.618, 2.653], [7.638, 3.236, 4.717], [7.063, 6.34, 0.069], [7.014, 6.849, 5.547], [5.437, 1.377, 1.296], [0.698, 2.195, 7.126], [4.683, 8.936, 3.057], [8.356, 5.871, 7.985], [7.416, 8.958, 9.299], [9.372, 0.412, 8.11]], "O": [[9.427, 0.827, 2.879], [6.717, 9.381, 1.554], [0.708, 6.98, 5.831], [2.502, 9.041, 8.262], [8.398, 5.601, 3.686], [5.85, 4.843, 4.341], [8.828, 7.967, 1.435], [9.29, 2.441, 0.699]], "Si": [[5.775, 0.045, 2.488], [3.102, 7.549, 8.605], [6.023, 3.658, 5.475], [6.87, 3.045, 7.941], [10.133, 8.371, 5.755], [5.967, 0.616, 5.366], [8.989, 4.2, 4.263], [3.405, 4.722, 4.649], [5.002, 1.228, 9.71], [8.02, 9.23, 0.702], [7.676, 8.402, 5.726], [1.603, 5.914, 6.753], [2.109, 2.485, 0.361], [4.524, 7.194, 3.004], [2.249, 1.706, 8.266], [10.102, 0.738, 6.562], [0.989, 3.356, 5.84], [6.144, 9.232, 7.936], [3.411, 4.759, 1.612], [2.521, 9.651, 6.744], [6.014, 7.425, 9.561], [8.743, 6.337, 9.623], [1.182, 5.303, 9.792], [9.767, 1.996, 8.627], [6.885, 6.052, 4.069], [6.101, 2.99, 0.881], [6.414, 5.43, 1.404], [9.17, 3.955, 1.384], [3.577, 9.575, 4.189], [0.002, 8.483, 0.688], [8.559, 0.182, 4.05], [1.453, 3.01, 3.105], [6.858, 6.121, 7.128], [9.003, 8.988, 8.465], [10.076, 1.179, 1.444], [9.389, 4.62, 7.476], [3.332, 1.96, 5.364]]}}, "structure_relaxed_by_dft": {"cubic_cell_side_angstrom": 10.242, "positions_angstrom": {"B": [[3.539, 7.29, 5.765], [7.859, 2.148, 5.54], [3.345, 6.978, 0.477], [1.755, 9.133, 2.48]], "N": [[3.496, 6.478, 1.797], [9.52, 10.091, 0.522], [4.37, 0.794, 4.652], [7.445, 4.026, 1.5], [5.987, 7.437, 7.875], [3.018, 1.066, 6.883], [2.27, 6.629, 9.779], [10.056, 3.75, 2.95], [5.113, 10.224, 8.674], [2.029, 9.713, 3.617], [0.892, 9.696, 6.171], [2.195, 4.194, 0.464], [4.291, 3.358, 5.358], [6.825, 0.435, 3.857], [6.539, 2.021, 6.366], [0.988, 1.945, 9.448], [3.369, 1.873, 9.577], [9.784, 5.199, 0.265], [3.105, 6.709, 7.094], [8.882, 8.337, 6.921], [8.909, 1.166, 5.44], [9.834, 7.757, 9.399], [2.086, 4.646, 5.755], [4.382, 7.605, 9.893], [3.513, 8.725, 5.7], [6.343, 4.467, 7.025], [6.522, 9.543, 6.283], [1.433, 1.843, 1.808], [9.762, 4.258, 5.795], [1.5, 8.548, 1.324], [8.61, 3.191, 8.179], [1.707, 2.302, 4.668], [0.754, 5.108, 8.073], [6.149, 2.558, 9.411], [2.826, 4.115, 3.075], [5.04, 4.373, 1.156], [8.9, 8.802, 4.506], [3.813, 6.491, 4.558], [6.127, 6.625, 2.654], [7.63, 3.229, 4.704], [7.072, 6.337, 0.068], [6.998, 6.857, 5.544], [5.444, 1.386, 1.3], [0.692, 2.193, 7.128], [4.672, 8.943, 3.04], [8.351, 5.875, 7.979], [7.408, 8.926, 9.313], [9.358, 0.412, 8.12]], "O": [[9.389, 0.857, 2.869], [6.722, 9.386, 1.559], [0.72, 6.98, 5.836], [2.502, 9.02, 8.266], [8.386, 5.597, 3.689], [5.835, 4.849, 4.352], [8.841, 7.954, 1.445], [9.272, 2.439, 0.697]], "Si": [[5.771, 0.056, 2.488], [3.134, 7.538, 8.606], [6.013, 3.653, 5.48], [6.863, 3.062, 7.944], [10.14, 8.37, 5.75], [5.958, 0.618, 5.368], [8.984, 4.195, 4.255], [3.414, 4.718, 4.643], [4.994, 1.24, 9.708], [8.024, 9.216, 0.714], [7.684, 8.402, 5.721], [1.619, 5.913, 6.752], [2.101, 2.475, 0.364], [4.514, 7.193, 2.999], [2.232, 1.718, 8.256], [10.093, 0.733, 6.563], [0.99, 3.353, 5.838], [6.141, 9.239, 7.924], [3.408, 4.762, 1.606], [2.527, 9.643, 6.754], [6.049, 7.45, 9.567], [8.749, 6.33, 9.619], [1.193, 5.296, 9.782], [9.752, 2.003, 8.634], [6.874, 6.059, 4.067], [6.104, 3.001, 0.886], [6.414, 5.439, 1.404], [9.174, 3.959, 1.382], [3.567, 9.569, 4.179], [0.016, 8.475, 0.687], [8.551, 0.188, 4.048], [1.454, 3.011, 3.103], [6.844, 6.128, 7.128], [9.006, 8.981, 8.462], [10.069, 1.18, 1.442], [9.384, 4.624, 7.468], [3.325, 1.947, 5.369]]}}, "notes_on_the_results": {"known_limit": "Over the 6 cells of amorphous Si₉₁B₉ oxynitride with 85% N, 2 of the 23 B atoms have only two neighbours. The learned potential's fast quench often leaves such atoms, so boron's coordination here, and the properties that depend on it, needn't be a real glass's."}, "run_times": ["melt and quench on the learned potential PET-MAD-S 1.6 (with VASP's single points, to correct its pressure), 6 runs (97 to 102 atoms): 2,732 to 5,908 s each on 4 vCPUs (AMD EPYC, Intel Xeon).", "r²SCAN+rVV10 relaxation in VASP, 6 runs (97 to 102 atoms): 155 to 363 s each on 16 vCPUs (AMD EPYC, Intel Xeon).", "r²SCAN response to a field in VASP, 4 runs (97 to 102 atoms): 410 to 939 s each on 16 vCPUs (AMD EPYC, Intel Xeon).", "r²SCAN+rVV10 force constants in VASP, 4 runs (97 to 102 atoms): 540 to 729 s each on 16 vCPUs (AMD EPYC, Intel Xeon).", "r²SCAN+rVV10 elastic constants in VASP, 6 runs (97 to 102 atoms): 728 to 966 s each on 16 vCPUs (AMD EPYC).", "HSE06 levels in VASP, 4 runs (97 to 102 atoms): 94 to 132 s each on 16 vCPUs (AMD EPYC, Intel Xeon).", "r²SCAN optical spectrum in VASP, 4 runs (97 to 102 atoms): 319 to 517 s each on 16 vCPUs (AMD EPYC, Intel Xeon)."]}